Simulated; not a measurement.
{"formula": "CdAs2", "space_group": "P2_1/c", "property": "effective masses", "method": {"name": "r²SCAN+rVV10 without spin–orbit coupling or phonons, as the bare bands' conductivity masses, averaged over each edge's carriers at 300 K", "program": "The DFT code and BoltzTraP2 26.3.1"}, "notes": ["A carrier's mass is the harmonic mean over directions.", "The distance to the next band is the least at one k-point, among the states within 0.1 eV of the edge."], "caution": "Some of these results are doubtful; see the notes after them.", "values": {"electron_mass_mₑ": 0.14, "electron_masses_by_direction_mₑ": {"at 2° from c": 0.08, "at 2° from the normal to the bc plane": 0.19, "along b": 0.27}, "electron_density_of_states_mass_mₑ": 0.15, "effective_density_of_conduction_states_at_300_K_per_cm3": 1.5e+18, "conduction_bottom_at": "Γ", "distance_to_the_next_conduction_band_eV": 0.56, "hole_mass_mₑ": 0.28, "hole_masses_by_direction_mₑ": {"along c": 0.11, "normal to the bc plane": 1.1, "along b": 5.4}, "hole_density_of_states_mass_mₑ": 0.76, "effective_density_of_valence_states_at_300_K_per_cm3": 1.7e+19, "valence_top_at": "Γ", "distance_to_the_next_valence_band_eV": 0.0}, "measured": ["Measured on CdAs2 (I4122): electron mass 0.2 m_e.", "Measured on CdAs2 (I4122): electron mass 0.58 m_e (in the basal plane, cyclotron resonance).", "Measured on CdAs2 (I4122): hole mass 0.094 m_e (along c, cyclotron resonance).", "Measured on CdAs2 (I4122): hole mass 0.346 m_e (in the basal plane, cyclotron resonance).", "Measured on CdAs2 (tetragonal, I4122): hole mass 0.346 m_e (single crystal, transverse, cyclotron resonance).", "Measured on CdAs2 (tetragonal, I4122): hole mass 0.094 m_e (single crystal, longitudinal, cyclotron resonance)."], "structure": {"cell": {"a": 9.915, "b": 7.981, "c": 8.391, "beta": 102.24}, "sites": [["Cd", "4e", 0.0718, 0.2465, 0.3889], ["Cd", "4e", 0.3924, 0.6008, 0.2264], ["As", "4e", 0.0872, 0.7396, 0.9001], ["As", "4e", 0.2359, 0.5162, 0.4412], ["As", "4e", 0.2476, 0.5083, 0.9283], ["As", "4e", 0.3741, 0.567, 0.7145]], "relaxed_in": "r²SCAN+rVV10", "starting_structure": "a guess, made by putting other elements into another crystal's structure, and relaxing or resizing it with learned potentials"}, "ground_state": {"method": "r²SCAN+rVV10", "program": "dft", "energy_above_hull_meV_per_atom": 24, "magnetic_order": "none"}, "notes_on_the_results": {"notes": ["The gap of these bands, 0.23 eV, is well under HSE06's with spin–orbit coupling, 0.62, so a light band's mass is probably too light.", "The remaining notes are on the crystal's structure and ground state.", "The crystal lies 24 meV per atom above another structure of this formula, one from the Materials Project in space group I4_122.", "In r²SCAN+rVV10, a gap as narrow as this crystal's is often half the real one, or less."], "on_the_method": {"known_error": "These bands' gap is far from HSE06's, which our tests don't cover, and a light band's mass can then be off by a factor of two or more."}}, "run_times": {"this_property": ["r²SCAN+rVV10 single point with band energies, 6 runs (24 atoms, 40 k-points): from 22 s (bands at 32 k-points) to 1.8 min (bands at 320 k-points) on 16 vCPUs (AMD EPYC), summing to 7.3 min.", "BoltzTraP2, band interpolation and Boltzmann transport (24 atoms, 4 bands, 668 irreducible k-points): 12 s on 4 vCPUs (AMD EPYC).", "Together these used 2.0 vCPU-hours."]}}